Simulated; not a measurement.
{"material": "amorphous Si₆₈Al₂₆B₆ oxynitride with 45% N", "nominal_atomic_percent": {"Al": 10.39, "B": 2.4, "N": 27.01, "O": 33.02, "Si": 27.18}, "how_its_cells_were_made": "The learned potential PET-MAD-S 1.6 cooled 6 melts of about 100 atoms (starting temperature 4000 to 4400 K) at 110 to 120 K/ps, with its pressure corrected to DFT's, to 45% of their starting temperature, and then to 300 K in a few ps. VASP, in r²SCAN+rVV10 without spin, then relaxed each glass's atoms and volume at 0 K. Springs kept the hot anions from pairing. So fast a quench leaves more disorder than a real glass has, and the composition may really crystallise or unmix.", "cell": "Number 6 of 6. One cell's values scatter about the glass's.", "atoms_in_the_cell": {"Al": 11, "B": 2, "N": 27, "O": 33, "Si": 27}, "structure": {"method": "A learned potential's quench, last relaxed in r²SCAN+rVV10 by our DFT code.", "cubic_cell_side_angstrom": 10.526, "positions_angstrom": {"Al": [[3.27, 5.39, 4.76], [7.96, 6.18, 2.29], [9.44, 0.43, 9.4], [8.63, 0.52, 6.9], [2.06, 8.61, 4.81], [8.21, 6.3, 5.55], [2.18, 2.2, 2.34], [6.2, 0.86, 4.31], [4.74, 9.01, 0.72], [1.93, 1.54, 9.17], [5.73, 8.53, 8.98]], "B": [[4.59, 3.07, 3.86], [6.61, 9.59, 2.58]], "N": [[3.61, 2.17, 9.98], [7.8, 4.38, 1.7], [9.2, 6.66, 3.79], [8.6, 3.0, 4.22], [5.16, 4.27, 0.9], [9.05, 6.82, 7.16], [8.89, 10.27, 0.57], [7.54, 8.39, 9.25], [6.87, 7.51, 5.62], [1.69, 5.89, 3.88], [1.09, 6.41, 1.16], [10.42, 4.32, 2.61], [3.08, 4.95, 9.55], [6.21, 8.9, 3.77], [5.87, 2.64, 4.37], [9.96, 4.81, 5.59], [4.27, 7.0, 5.03], [2.17, 8.37, 2.96], [4.73, 0.18, 5.22], [2.33, 3.7, 1.34], [7.07, 10.51, 6.07], [7.18, 0.35, 2.84], [6.47, 9.04, 1.28], [4.35, 4.46, 3.62], [1.29, 0.6, 1.99], [3.49, 2.09, 3.62], [4.68, 7.55, 10.1]], "O": [[2.95, 4.37, 6.13], [1.0, 2.89, 5.12], [9.23, 4.12, 8.02], [0.47, 4.31, 10.15], [8.48, 7.34, 1.13], [8.32, 1.53, 8.48], [7.08, 5.06, 5.08], [5.13, 10.11, 9.83], [10.0, 9.18, 2.67], [2.1, 7.43, 9.38], [3.83, 10.06, 1.77], [0.86, 9.07, 0.46], [7.08, 3.75, 9.44], [8.83, 9.29, 4.85], [5.27, 1.09, 7.87], [6.15, 6.36, 2.87], [7.25, 3.05, 6.71], [2.81, 1.62, 6.28], [0.91, 5.52, 7.84], [2.73, 8.63, 6.39], [9.36, 9.73, 7.97], [2.87, 0.19, 8.63], [5.15, 8.95, 7.29], [3.71, 6.41, 2.0], [9.68, 1.72, 6.28], [0.44, 8.16, 5.09], [10.05, 7.54, 9.48], [1.63, 3.06, 8.01], [0.37, 1.2, 9.71], [9.18, 2.01, 1.8], [2.31, 10.37, 4.27], [4.03, 6.66, 7.72], [6.87, 1.98, 0.68]], "Si": [[9.82, 8.31, 4.01], [7.28, 9.05, 5.13], [7.84, 8.63, 0.42], [7.12, 3.48, 5.09], [8.94, 3.43, 2.57], [6.75, 3.63, 0.54], [2.1, 3.05, 6.34], [2.45, 9.95, 2.57], [0.93, 4.67, 1.18], [5.45, 0.01, 6.69], [3.54, 6.64, 9.3], [3.33, 0.98, 4.88], [9.95, 5.39, 7.24], [9.9, 3.01, 5.34], [4.86, 5.29, 2.29], [4.04, 7.77, 6.56], [5.78, 7.3, 4.31], [7.93, 3.15, 8.19], [1.54, 4.52, 8.92], [4.27, 0.81, 9.16], [7.92, 1.01, 1.49], [0.87, 7.56, 10.39], [2.17, 6.79, 2.47], [0.02, 10.08, 1.43], [0.05, 5.46, 3.99], [8.98, 8.03, 8.36], [3.64, 3.73, 0.16]]}}, "density": {"method": "The volume that VASP's r²SCAN+rVV10 gave after the learned potential's quench.", "known_error": "It was 4% from the measured density (root mean square) in 45 oxide glasses and dense films.", "g_per_cm3": 2.82}, "thermal_conductivity": {"method": "Calculated by the harmonic theory of Allen and Feldman, in r²SCAN+rVV10 without spin, by our plane-wave PAW DFT code. That relaxed the cell's atoms again at its volume, to 0.003 eV/Å, and found its force constants by perturbation theory, at 500 eV and Γ. They were interpolated to 4×4×4 wavevectors, with the long-ranged forces of the Born charges. A mode's diffusivity sums its couplings to the others by the heat flux, and we gave that sum's delta function a Gaussian's standard deviation of 1.7 meV, which is four spacings of the lower half of the modes. The modes have Bose–Einstein statistics, and the structure is frozen at every temperature. Anharmonicity, the long free paths of sound waves, any electrons' heat and a film's interfaces are left out.", "known_error": "It usually reads low, and it failed its check on films. For about 55 bulk oxide glasses at room temperature, it gave a median 0.8 of the measured value, and 0.65 to 1.1 for eight in ten. About a quarter of those were measured as diffusivities, which we multiplied by our own heat capacities. For 19 oxide and nitride films the median was 0.8 too, but that range was 0.5 to 1.6, and it predicted the changes between one laboratory's films no better than assuming none. In–Zn and In–Ga–Zn oxides read 0.45 to 0.75, and no oxide of Hf or Zr could be checked. Other temperatures are nearly unchecked, and the cold values can be much lower still, as Si₃N₄'s was at 100 K.", "cautions": ["Some of these results are doubtful; see the notes after them."], "at_300_k_w_per_m_k": 1.15, "along_x_y_and_z_at_300_k_w_per_m_k": [1.11, 1.15, 1.18], "by_temperature_w_per_m_k": {"100 K": 0.461, "150 K": 0.71, "200 K": 0.899, "250 K": 1.04, "300 K": 1.15, "400 K": 1.29, "500 K": 1.38, "600 K": 1.44}, "notes_on_the_results": {"cautions": ["In this cell, halving or doubling the Gaussian changes the value at 100 K by 13%."]}}, "dielectric_response": {"method": "Perturbation theory in r²SCAN+rVV10 by our DFT code, on a shifted 2×2×2 mesh, with the ions' part from the harmonic modes at Γ. One soft mode can dominate that part in a cell.", "known_error": "These weren't themselves checked against measurements. In 356 oxide cells both constants were a median 2% above those of a method in VASP, whose static constant erred by about 25% against measured oxides. That one was 1.6 to 1.8 times too high for five of nine films with much La or Zr, and only 0.4 to 0.6 of the four highest measured constants, those of Nb₂O₅, SrTa₂O₆, LaLuO₃ and a bismuth borate.", "electronic_dielectric_constant": 3.16, "static_dielectric_constant": 6.84, "mean_born_charges_e": {"Al": 2.75, "B": 1.98, "N": -2.22, "O": -1.87, "Si": 3.24}}, "run_times": ["r²SCAN+rVV10 relaxation, perturbation theory with a field and Allen–Feldman sums in our DFT code (100 atoms): 323 s on 16 vCPUs (AMD EPYC)."]}